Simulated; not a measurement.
{"formula": "Ca3Au3Zn2", "space_group": "Cmcm", "property": "Bader charges", "method": {"name": "r²SCAN, with Bader's analysis of the density", "program": "our DFT code", "known_error": "In our tests on over 100 crystals, our DFT code's and VASP's mean charges of an element differed by 0.01 e in the median, and by about 0.3 e at most, in perchlorates, where our DFT code's match a calculation with all the electrons."}, "notes": ["Sites are numbered by element in the order of the structure's list, and are given only where an element's atoms differ by 0.05 e or more.", "A Bader charge is not an oxidation state: in a salt it's usually smaller, and in an alloy it also counts how the atoms share the space.", "Our own script averages the atoms' charges, and gives any maximum of the density on a bond between two like atoms of a non-metal or metalloid to those atoms.", "Electrons between the atoms, as in an electride, count as an atom's unless the density has a maximum there.", "The values leave out spin–orbit coupling."], "structure": {"cell": {"a": 4.417, "b": 10.871, "c": 14.955}, "sites": [["Ca", "4c", 0, 0.1306, 0.25], ["Ca", "8f", 0, 0.4167, 0.1061], ["Au", "4c", 0, 0.8369, 0.25], ["Au", "8f", 0, 0.1172, 0.0431], ["Zn", "8f", 0, 0.2841, 0.5967]], "relaxed_in": "r²SCAN", "starting_structure": "a calculated one from the Alexandria database"}, "values": {"mean_charges_e": {"Ca": 1.41, "Au": -1.39, "Zn": -0.03}, "charges_of_unlike_sites_e": {"Au1": -1.71, "Au2": -1.23}, "mean_basin_volumes_Å3": {"Ca": 14.7, "Au": 32.6, "Zn": 18.8}}, "ground_state": {"method": "r²SCAN", "program": "our DFT code", "energy_above_hull_meV_per_atom": 18, "magnetic_order": "none"}, "run_times": {"this_property": ["Our DFT code, r²SCAN single point with Bader charges (16 atoms, 288 k-points): 19 s on 16 vCPUs (AMD EPYC)."]}}